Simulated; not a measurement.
{"formula": "ZrB2", "space_group": "P6/mmm", "property": "relaxed structure and ground state", "method": {"name": "revPBE", "program": "dft", "in_general": "The crystal is relaxed with density functional theory in a plane-wave PAW code, using revPBE, a GGA functional, with spin. DFT starts from a learned potential's guess (PET-MAD or PET-OMat) where that lies near the starting structure, and from the starting structure too where the guess goes far. A few collinear magnetic orders are tried wherever a moment survives, and the relaxation keeps the starting symmetry unless such an order lowers it. All this is at 0 K, for perfectly ordered crystals, without zero-point energy, spin–orbit coupling, a Hubbard U or long-range dispersion forces."}, "structure": {"cell": {"a": 3.183, "c": 3.555}, "sites": [["Zr", "1a", 0, 0, 0], ["B", "2d", "1/3", "2/3", 0.5]], "relaxed_in": "revPBE", "starting_structure": "a measured one from the Crystallography Open Database", "before_relaxation": {"space_group": "P6/mmm", "cell": {"a": 3.165, "c": 3.52}, "sites": [["Zr", "1a", 0, 0, 0], ["B", "2d", "1/3", "2/3", 0.5]]}}, "values": {"volume_Å3_per_atom": 10.4, "density_g_per_cm3": 6.01, "formation_energy_eV_per_atom": -1.004, "band_gap_eV": 0.0, "magnetic_order": "none"}, "measured": ["Measured at an unlisted temperature: a = 3.165 Å and c = 3.520 Å (Inorganic Materials (USSR) 8, 669, 1972; COD 1510856). The relaxed volume is 2.1% larger."], "notes_on_the_results": {"notes": ["Relaxed ZrB₂: space group P6/mmm, 3 atoms in the primitive cell, 10.40 Å³ per atom, 6.01 g/cm³", "Neighbours: Zr has 12 B at 2.56 Å and 8 Zr (6 at 3.18 and 2 at 3.55 Å). B has 3 B at 1.84 Å and 6 Zr at 2.56 Å.", "Formation energy: −1.004 eV per atom, from hcp Zr (space group P6_3/mmc) and α-rhombohedral B (space group R-3m).", "Magnetism: no moments. No lower state came from starting with parallel spins.", "Band gap (revPBE): none, so it is a metal. Its electrons could fill whole bands, but these overlap the next by at least 1.06 eV. The density of states at the Fermi level, averaged over about 0.1 eV, is 0.10 per eV per atom."]}, "run_times": {"this_calculation": ["revPBE single point, 4 runs (3 atoms): from 1 s (1,210 k-points, light settings) to 2 s (1,210 k-points, spin-polarised, light settings) on 4 vCPUs, summing to 6 s.", "revPBE relaxation, 2 runs (3 atoms, 5 steps): 3 s (1,584 k-points) and 10 s (8,379 k-points) on 4 vCPUs (AMD EPYC).", "revPBE single point with band energies (3 atoms, 1,584 k-points, bands at 500 k-points): 2 s on 4 vCPUs (AMD EPYC).", "Together these used 84 vCPU-seconds."]}}